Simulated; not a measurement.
{"step": "cyclo[C(CH2CH3)(O)CHCHCHCH]* → (EtCp)* + O*", "abbreviations": {"EtCp": "ethylcyclopentadienyl, C7H9"}, "face": "Ir(211)", "about": "Part of a network of reactions for the thermal atomic layer deposition of Ir on itself. The slab was cut from the crystal at rev-vdW-DF2's lattice (a = 3.859 Å), and is 8.5 Å thick, with its lowest 50% of atoms held. It has (111) terraces three atoms wide, between (100) steps. In rev-vdW-DF2's tests of this slab with Cl, CO and an adatom, a finer k-mesh than the energies' moved an energy of adsorption by up to 0.008 eV (0.4%), a wider cell (where the site was the same) by 0.009 eV (0.5%), and more held layers by 0.02 eV (1.2%), where the percentages are of those energies' mean size.", "method": "Plane-wave PAW DFT in our DFT code. rev-vdW-DF2 made the structures and vibrations, from starts that learned potentials proposed, and r²SCAN+rVV10, optB88-vdW and RPBE are single points on those structures. optB88-vdW is close kin to rev-vdW-DF2, so their agreement shows little, and RPBE has no dispersion, so it binds large fragments too weakly. A star marks what is adsorbed. Each fragment is alone in its cell on a clean face, where a film that grows is crowded and rough. Energies are electronic, with no zero-point energy unless they say so. The slab is Ir72, with its lowest 36 atoms held, in a cell of 1.09 nm² by 27.5 Å, with a dipole correction. Its k-mesh is 2×2 shifted for structures and 3×3 shifted for energies, which are extrapolated from a Gaussian smearing of 0.2 eV. Each energy had a search for lower electronic states. rev-vdW-DF2's also tested for a magnet, and the other methods have spin only where it found one. Wavenumbers are with the slab held still, so by the reduced mass the stretch of a bond to one of its atoms is too low, by up to about half where that atom is much the lighter. Reactants and products are each at their lowest found, and apart, from runs that aren't among those timed here. Atoms count as bonded within 1.22 times the sum of their covalent radii plus 0.1 Å, and hollows of different stacking aren't told apart.", "search": "The learned potential PET-MAD began 18 scans and 40 guesses with the bonds half made, and refined the lowest, which it also tried at 24 other places. Another learned potential climbed from 32 copies of the lowest tops. DFT tried 3 of the lowest paths, and a lower one may exist. Moves between sites and conformers are taken to be faster than the step. One calculator jumped between all these structures, which is the likely cause of any warning on its trajectory's energy.", "known_errors": ["Against 15 barriers of small molecules on Ru, Rh, Ir and NiAl, derived from measurements (three are those of functionals that match molecular beams, one of them RPBE), the mean absolute error was 0.41 eV (46% of the mean size) in rev-vdW-DF2, 0.50 (55%) in r²SCAN+rVV10, 0.35 (39%) in optB88-vdW and 0.16 (18%) in RPBE. On average rev-vdW-DF2 put the 7 from the gas 0.56 eV (77%) too low, the 5 splittings on the surface 0.29 eV (31%) too low and the 3 recombinations 0.28 eV (22%) too high. In rev-vdW-DF2, 29 differences between them of over 0.2 eV (0.87 on average) were 58% off, and 86% had the right sign. So rev-vdW-DF2 missed our pass mark (0.2 eV and 25%, with differences under 50% off and 85% right in sign). RPBE met it. Trends between faces are barely tested. No measured case had a halogen, a precursor or a large ligand, or was on Mo or a silicide.", "A random 162 steps were searched again on PET-MAD alone, about three times as hard and from another seed. In rev-vdW-DF2 its top was over 0.1 eV lower (about 14% of a typical barrier) in 24, and that much higher in 11. Only 10 of the lower ones were converged saddles that lead to the products, and those were at most 0.5 eV lower.", "As a test of the program alone, VASP made r²SCAN+rVV10 single points on the same structures for 1099 steps of smaller fragments without spin. Its barriers differed from our DFT code's by a mean 0.004 eV (0.6% of their mean size), and by at most 0.03."], "outcome": "The top is a saddle that was converged on DFT's forces, with a negative curvature along its mode. DFT relaxations from its two sides gave the structures before and after it. Those could stop at 0.05 eV/Å, so either may be a shelf and no true minimum.", "top_above_the_reactants_eV": {"rev-vdW-DF2": 1.07, "r²SCAN+rVV10": 1.05, "optB88-vdW": 1.08, "RPBE": 1.48, "range": "0.43 eV, 37% of their mean size (0.03 eV without RPBE)"}, "reaction_energy_eV": {"rev-vdW-DF2": -0.94, "r²SCAN+rVV10": -0.99, "optB88-vdW": -0.93, "RPBE": -0.85, "range": "0.14 eV, 15% of their mean size (0.06 eV without RPBE)", "signs": "agree"}, "rates": {"about": "By transition-state theory, at kT/h over the highest in free energy of the top and the two sides, with no tunnelling, diffusion or count of equivalent paths. Where two fragments meet, a constant is per site, and is to be multiplied by both coverages. The adsorbate's atoms vibrate harmonically on a rigid slab, with imaginary modes and those under 50 cm⁻¹ raised to that, which understates the entropy of what is loosely bound.", "°C": [200, 300, 400], "forward": {"rev-vdW-DF2_zero_point_change_to_the_top_eV": -0.06, "rev-vdW-DF2_prefactor_over_the_top_at_300_°C_per_s": "4.1e+12", "log10_rate_constant_per_s": {"rev-vdW-DF2": [1.7, 3.7, 5.0], "r²SCAN+rVV10": [2.0, 3.9, 5.2], "optB88-vdW": [1.6, 3.6, 5.0], "RPBE": [-2.7, 0.1, 2.0], "range": [4.7, 3.8, 3.2], "range_without_RPBE": [0.4, 0.3, 0.2]}}, "backward": {"rev-vdW-DF2_zero_point_change_to_the_top_eV": 0.0, "rev-vdW-DF2_prefactor_over_the_top_at_300_°C_per_s": "1.5e+12", "log10_rate_constant_per_s": {"rev-vdW-DF2": [-9.2, -5.5, -2.8], "r²SCAN+rVV10": [-9.6, -5.8, -3.1], "optB88-vdW": [-9.2, -5.4, -2.8], "RPBE": [-12.6, -8.3, -5.3], "range": [3.4, 2.9, 2.5], "range_without_RPBE": [0.4, 0.4, 0.3]}}}, "in_rev-vdW-DF2": {"apart": {"cyclo[C(CH2CH3)(O)CHCHCHCH]*": "O to 1 Ir; C to 1 Ir (×4)", "(EtCp)*": "C to 1 Ir (×5)", "O*": "O to 2 Ir"}, "along_the_path": {"before": {"eV_against_the_top_on_the_structures_mesh": -0.22, "parting_C8–O9_Å": 1.48, "bonded": "O to 3 Ir; C to 1 Ir (×4)"}, "top": {"eV_against_the_top_on_the_structures_mesh": 0.0, "parting_C8–O9_Å": 1.91, "bonded": "O to 3 Ir; C to 1 Ir (×4)"}, "after": {"eV_against_the_top_on_the_structures_mesh": -0.42, "parting_C8–O9_Å": 2.81, "bonded": "O to 3 Ir; C to 1 Ir (×4)"}}, "at_the_top": {"bonds_to_the_slab_Å": {"O9–Ir(s)": [2.06, 2.12, 2.13], "C10–Ir(s)": [2.15], "C12–Ir(s)": [2.15], "C14–Ir(s)": [2.15], "C16–Ir(s)": [2.14]}, "own_bonds_Å": {"C1–C5": 1.53, "C5–C8": 1.5, "C8–C10": 1.48, "C10–C12": 1.45, "C12–C14": 1.49, "C8–C16": 1.48, "C14–C16": 1.45}, "bader_charge_e": -0.66, "bader_charges_e": {"C1": 0.02, "C5": 0.06, "C8": 0.13, "O9": -0.8, "C10": -0.1, "C12": -0.09, "C14": -0.09, "C16": -0.1}, "work_function_eV": {"clean": 5.53, "with_it": 4.38}, "d_band_centre_of_the_bonded_atoms_when_clean_eV": -2.1, "largest_move_of_a_slab_atom_Å": 0.11, "wavenumbers_cm-1": "276i 80 113 146 156 185 241 252 346 354 400 432 453 471 592 599 634 729 749 789 803 818 882 887 937 960 984 1033 1044 1045 1122 1181 1231 1241 1273 1307 1336 1351 1364 1399 1436 1444 2893 2925 2932 2995 3014 3076 3086 3096 3104", "structure_Å": "C1 0.00 0.00 2.91; H2 0.17 -0.90 3.52; H3 0.49 0.85 3.42; H4 0.50 -0.14 1.94; C5 -1.49 0.29 2.73; H6 -1.65 1.28 2.29; H7 -1.99 0.32 3.72; C8 -2.26 -0.72 1.93; O9 -1.71 -0.09 0.21; C10 -1.90 -2.16 1.94; H11 -0.93 -2.48 2.31; C12 -3.12 -2.94 2.10; H13 -3.16 -3.89 2.62; C14 -4.27 -1.99 2.10; H15 -5.20 -2.21 2.62; C16 -3.74 -0.65 1.92; H17 -4.23 0.26 2.29; Ir(s) -3.11 0.46 -1.31; Ir(s) -0.92 -1.33 -1.31; Ir(s) -0.55 1.37 -0.68; Ir(s) -2.40 -3.12 0.08; Ir(s) -4.57 -1.34 0.07"}}, "run_times": ["a search for a fragment's poses with the learned potential PET-MAD (89 atoms): 672 s on 16 vCPUs (AMD EPYC).", "a search for a step's saddles with the learned potential PET-MAD (89 atoms): 1,583 s on 16 vCPUs (AMD EPYC).", "rev-vdW-DF2 search for a saddle and its ends in our DFT code, with the learned potential PET-MAD choosing the steps, 2 runs (89 atoms): 398 to 751 s each on 16 vCPUs (AMD EPYC).", "rev-vdW-DF2 relaxation of a slab in our DFT code (72 atoms): 37 s on 16 vCPUs (AMD EPYC).", "rev-vdW-DF2 single point on a slab in our DFT code, with a search for lower electronic states, 3 runs (72 to 89 atoms): 43 to 546 s each on 16 vCPUs (AMD EPYC).", "r²SCAN+rVV10 single point on a slab in our DFT code, with a search for lower electronic states, 2 runs (72 to 89 atoms): 302 to 325 s each on 16 vCPUs (AMD EPYC).", "optB88-vdW single point on a slab in our DFT code, with a search for lower electronic states, 2 runs (72 to 89 atoms): 76 to 106 s each on 16 vCPUs (AMD EPYC).", "RPBE single point on a slab in our DFT code, with a search for lower electronic states, 2 runs (72 to 89 atoms): 53 to 83 s each on 16 vCPUs (AMD EPYC).", "searches for saddles and their ends with a learned potential, and not DFT (89 atoms): 33 s on one shared H100.", "rev-vdW-DF2 force constants of an adsorbate by finite differences in our DFT code, 3 runs (89 atoms): 917 to 1,095 s each on 16 vCPUs (AMD EPYC)."]}